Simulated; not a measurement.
{"formula": "RbSn2(PO4)3", "space_group": "R-3", "property": "point defect", "of": {"defect": "F on O's site", "site": ["O", "18f", 0.0299, 0.8265, 0.0955]}, "method": {"name": "r²SCAN supercell at one k-point, searched from several starting structures in PBEsol, corrected for its size, and set against HSE06's band edges", "program": "VASP 6.6.1, with our DFT code for the band edges and the permittivity, and pydefect 0.10.1 for the correction"}, "notes": ["The remaining notes are on the crystal's structure and ground state.", "The gap in r²SCAN is typically 20 to 30% too narrow, by our tests."], "caution": "Some of these results are doubtful; see the notes after them.", "values": {"host_band_gap_eV": 5.7, "stable_charges": [1, 0, -1], "transition_levels": [{"charges": "+1/0", "above_valence_band_eV": 4.53, "below_conduction_band_eV": 1.17}, {"charges": "0/-1", "above_valence_band_eV": 4.54, "below_conduction_band_eV": 1.16}], "formation_energy_with_fermi_level_at_valence_band_top_eV": {"+1": -2.63, "0": 1.9, "-1": 6.44}, "formation_energy_with_fermi_level_in_mid_gap_eV": 0.22, "growth_for_these_energies": {"favours_the_defect": "most", "chemical_potentials_from_elements_at_0_K_eV": {"F": -3.52, "O": -3.04}, "in_equilibrium_with": ["solid RbPO₂F₂ from the Materials Project", "solid SnPO₃F from the Materials Project"]}, "unpaired_electrons": {"+1": 0, "0": 1, "-1": 0}, "capture_of_a_carrier": {"charge_before": 0, "captures": "hole", "zero_phonon_line_eV": 4.53, "relaxation_energy_eV": 1.72, "mean_phonon_energy_meV": 75, "huang_rhys_factor": null, "classical_barrier_to_nonradiative_capture_eV": 1.15, "emission_peak_if_radiative_eV": 2.81, "emission_width_at_300_K_eV": 0.89}}, "structure": {"cell": {"a": 8.332, "c": 24.115}, "sites": [["Rb", "3a", 0, 0, 0], ["Rb", "3b", 0, 0, 0.5], ["Sn", "6c", 0, 0, 0.1493], ["Sn", "6c", 0, 0, 0.3443], ["P", "18f", 0.0017, 0.2894, 0.2505], ["O", "18f", 0.0299, 0.8265, 0.0955], ["O", "18f", 0.0392, 0.2174, 0.1965], ["O", "18f", 0.0743, 0.8557, 0.3964], ["O", "18f", 0.0896, 0.8593, 0.7042]], "relaxed_in": "r²SCAN", "starting_structure": "a measured one from the Crystallography Open Database"}, "ground_state": {"method": "r²SCAN", "program": "our DFT code", "energy_above_hull_meV_per_atom": 0, "magnetic_order": "none"}, "notes_on_the_results": {"notes": ["Charges from +1 to −1 were calculated, in a supercell of 108 atoms whose images lie 9.4 Å apart. There, at one mean-value k-point, away from Γ, VASP relaxed twelve defect structures with PBEsol, and then, with r²SCAN, the best at each charge that the defect held. A relaxation stops, often at its first step in the second functional, once it is predicted to gain under 4 meV more in the first or 8 meV in the second, and that gain is counted. One that runs out of steps may have up to 50 meV left. The size correction (after Kumagai and Oba) uses a static permittivity of 6.7. Of three sites it is on the one that is lowest at a charge of +1, by 0.07 and 0.15 eV in PBEsol. Its other charges were started only there, and on another site its levels may differ. Of the four sites that O has, only three were calculated.", "Aligned by the mean electrostatic potential, HSE06's valence-band top lies 0.86 eV below r²SCAN's, and its conduction-band bottom 0.28 eV above r²SCAN's, whose gap is 4.56 eV with the supercell's settings. These values leave out spin–orbit coupling, which hardly changes the ground state's gap. Unless it is said below, a deep level stays put while those edges move, so its depth changes by that edge's shift.", "At a charge of +1, it has 1 P at 1.62 Å, where O had 1 P at 1.53 Å and 1 Sn at 2.05 Å (of which 1 Sn is now 2.37 Å away). At a charge of 0, with one unpaired electron and 51% of the atoms' spin on one Sn, it has 1 P at 1.57 Å, where O had 1 P at 1.53 Å and 1 Sn at 2.05 Å (of which 1 Sn is now 2.67 Å away), and lies 0.6 Å off the site. At a charge of −1, it has 1 P at 1.56 Å, where O had 1 P at 1.53 Å and 1 Sn at 2.05 Å (of which 1 Sn is now 2.74 Å away), and lies 0.8 Å off the site.", "At a charge of 0 the defect can capture a hole from the valence-band top, which frees 4.53 eV. The atoms then move, by 4.9 amu^½ Å in mass-weighted distance, and give 1.72 eV to phonons, so the emission peaks at 2.81 eV. Of that relaxation, 0.34 eV is the correction for the cell's size, mostly for the ions' polarisation beyond it. The motion and its forces are only those within the cell. By the forces that set off that motion, the phonons' mean energy is 75 meV, and so the Huang–Rhys factor is 23. That makes the band 0.85 eV wide at half its height in the cold, and 0.89 eV at 300 K. The two states' parabolas cross 1.1 eV up, which is the classical barrier to capture without light. Any error in HSE06's gap passes into these energies. Stiff modes rule the phonons' mean energy, and far softer ones the atoms' motion, so that Huang–Rhys factor can't be trusted. The hole is taken from its band's edge, though by this method it first traps itself in this crystal, by 0.92 eV, which would lower the zero-phonon line by as much. In our tests in GaN, this method's emission peaks were 0.15 to 0.9 eV too low.", "F₂ and O₂ are taken as no richer than at 1000 K and 1 bar, and all else is at 0 K. With the Fermi level less than 2.63 eV above the valence-band top its energy is below zero, so it would form until it had pushed the Fermi level back.", "The charge 0 is stable by only 0.01 eV, which is within this method's error, so it may not be stable at all. Only the nearest neighbours are listed, so longer bonds may be left out. HSE06 often makes so wide a gap too narrow, by a few tenths of an eV or, in the widest, by over 2 eV, so levels may lie further from one edge or both than is given, and one just inside the true gap may be missed. The edges' error also passes into the formation energies of charged states, and of those with a shallow or localised carrier."], "on_the_method": {"known_error": "Twenty donors' levels were 0.15 eV from measured ones on average, but the seven deeper than 0.1 eV were 0.4 off and the worst 1.4; formation energies were 0.5 eV off for Schottky and Frenkel pairs, nearly all in halides, and a like calculation of neutral oxygen vacancies was 0.8 eV off."}}, "run_times": {"this_property": ["Our DFT code, r²SCAN single point (36 atoms, 25 k-points): 11 s on 4 vCPUs (AMD EPYC).", "Our DFT code, HSE06 single point (36 atoms, 16 k-points): 59 s on 16 vCPUs (AMD EPYC).", "Our DFT code, r²SCAN single point with band energies (36 atoms, 50 k-points, bands at 4 k-points): 9 s on 16 vCPUs (AMD EPYC).", "Our DFT code, r²SCAN DFPT Γ-point phonons, permittivity and Born charges with their ground state (36 atoms, 25 k-points, further k-points of its own for the field's response): 83 s on 16 vCPUs (AMD EPYC).", "pydefect, finite-size charge corrections, 13 runs: 2 to 4 s each on 4 vCPUs, summing to 35 s.", "Its runs, timed or not, include those on the perfect crystal, and any on an element, but not those behind its hull of competing phases."]}}